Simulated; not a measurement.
{"material": "amorphous SiO₂/largely crystalline HfO₂ with an oxide layer of 50% La and 50% Ra", "family": "dipole layers between amorphous silica and largely crystalline hafnia", "design": {"dopant": "La", "codopant": "Ra", "share": 50}, "added_cations_1e14_per_cm2": {"La": 3.63, "Ra": 3.63}, "method": "Learned potentials made this structure. NEP89 quenched the two films, and PET-MAD relaxed them, and then, with every mass set to 25 u, melted the middle of the stack at 5000 K, held it at 3200 K for 4.5 ps, cooled it to 1400 K in 9 ps and then to 100 K, and relaxed it. r²SCAN at 500 eV (PAW, Γ point, dipole correction) then relaxed it for up to 12 steps, towards 0.12 eV/Å. Atoms tagged 0 stayed where the potentials put them, and those tagged 2 moved as one body. The undoped stacks' and crystalline oxides' values were calculated beforehand in the DFT code, with the same PAW files. A threshold shift is the vacuum step of a blank, which is the same stack with a layer of HfO₂, less this stack's.", "check_against_measurements": "This method missed its check: for six elements, differences between mean shifts were 0.32 V off, where 0.25 was allowed and predicting no change gives 0.44. That supports a large change's direction, and not its size. The other quantities are unchecked. No measured shift was compared for Ra.", "limits": "There is no silicon channel, gate metal or fixed charge, and the layer was put at the interface by hand. The potentials have no explicit long-range electrostatics. PET-MAD's energies favour large dipoles more than r²SCAN's do, so it probably exaggerates differences between layers. The slab's free faces can set its gap. The melt's height is fixed by an assumed volume for each oxide, which the added thickness mostly repeats.", "note": "This is one small glass. Its step scatters from glass to glass by 0.6 to 1.2 V, depending on the layer, so only the mean of many is a prediction. A state's shares are as the DFT code divides it among the atoms, and another division would give other shares.", "zero_of_the_shifts": "The blank only adds HfO₂ to HfO₂, which should shift nothing, yet its vacuum step lies 0.26 ± 0.05 V from that of the stack with no layer, for an unknown cause. So the zero of these shifts is unsure by about that much, and those from the blank were mostly more negative than the measured ones.", "threshold_shift_of_all_cells_V": {"mean": -1.103, "standard_error": 0.084, "cells": 127, "mean_from_the_stack_with_no_layer": -0.842}, "r2SCAN": {"vacuum_step_hafnia_less_silica_eV": -0.056, "slab_gap_eV": 4.019, "highest_filled_state_shares": {"O": 0.93, "Si": 0.0, "Hf": 0.05, "Ra": 0.03, "La": 0.0}, "lowest_empty_state_shares": {"O": 0.61, "Si": 0.16, "Hf": 0.07, "Ra": 0.06, "La": 0.09}, "threshold_shift_V": -0.398, "largest_force_left_eV_per_angstrom": 1.073, "dopants": {"La": {"effective_coordination_number": 4.44, "oxygen_bond_angstrom": 2.379, "share_of_its_oxygens_on_Si": 0.4, "share_of_its_oxygens_on_Hf": 0.53}, "Ra": {"effective_coordination_number": 6.84, "oxygen_bond_angstrom": 2.822, "share_of_its_oxygens_on_Si": 0.19, "share_of_its_oxygens_on_Hf": 0.81}}, "Si_O_Si_bridges": 44, "oxygens_on_one_Si": 8, "O_O_bonds": 0}, "structure_from_the_learned_potentials": {"cell_angstrom": [10.5, 10.5, 30.0], "elements": "O O Si Si Si O O O Si O O Si O O Si O Si O Si Si O O O O O Si O Si O O O O Si O Si Si O O Si O O O O Si O O O O O O Si O O Si O O O O O O Si O Si O Si Si O O O Si Si O O O O O O O Hf O O Hf O Hf O Hf Hf O Hf O Hf Hf O O Hf O O O Hf O O O O O O Hf O O Hf O O Hf O O Hf O Hf O Hf O Hf Hf Hf O Hf O Hf O O O Hf O O O O O O O O O Hf O O Hf O O O Ra O Ra La Ra O O O La Ra O O La O La", "tags": "111000111001100110111010000111100000001000100111101011110011111010111000221111211121221112211211222122211221112111112111122122111212121122111112111111111111111111", "positions_angstrom": [[5.914, 8.41, 10.241], [10.223, 1.17, 9.025], [1.276, 7.058, 11.085], [5.177, 0.056, 6.907], [10.236, 8.836, 7.293], [8.065, 0.122, 8.606], [7.069, 3.927, 12.195], [3.398, 9.05, 9.278], [8.022, 0.329, 12.302], [1.141, 4.42, 7.687], [4.697, 5.555, 5.727], [2.427, 4.735, 13.064], [2.729, 3.302, 12.374], [2.021, 5.082, 5.322], [1.091, 3.98, 6.12], [1.785, 0.566, 10.569], [5.1, 6.276, 13.953], [6.965, 6.523, 6.87], [9.347, 10.42, 9.519], [4.888, 4.604, 9.545], [1.37, 6.472, 9.559], [5.476, 10.496, 8.47], [8.261, 6.917, 9.255], [4.266, 1.364, 6.508], [8.49, 2.088, 6.878], [3.159, 6.142, 5.852], [2.283, 10.496, 5.537], [4.926, 9.561, 9.682], [1.993, 8.508, 11.373], [8.412, 2.975, 10.015], [5.394, 5.861, 10.43], [9.384, 10.019, 6.497], [2.674, 8.983, 6.05], [4.204, 9.258, 6.628], [2.622, 1.268, 6.52], [8.585, 3.684, 6.534], [8.774, 4.814, 7.714], [2.877, 6.382, 7.44], [1.23, 1.536, 9.357], [6.706, 0.15, 6.301], [2.934, 7.616, 5.169], [1.292, 8.655, 6.882], [6.97, 1.437, 11.56], [8.154, 0.487, 7.028], [1.854, 2.555, 5.942], [9.04, 10.335, 11.077], [3.264, 4.618, 9.34], [2.848, 0.719, 13.6], [5.571, 3.235, 10.216], [9.471, 7.399, 7.1], [7.058, 2.948, 10.937], [7.084, 4.106, 5.943], [7.64, 6.787, 11.655], [9.852, 3.505, 10.642], [9.886, 3.177, 12.21], [5.237, 7.253, 12.622], [10.009, 3.853, 5.688], [5.543, 4.683, 8.09], [3.901, 5.191, 13.685], [10.182, 7.411, 11.315], [8.939, 6.582, 10.672], [6.593, 5.75, 14.282], [2.727, 9.726, 10.618], [2.164, 1.002, 8.08], [6.051, 7.106, 11.233], [2.068, 5.464, 8.503], [0.821, 3.033, 9.988], [4.248, 10.332, 11.04], [8.979, 0.809, 13.526], [8.352, 6.4, 7.733], [6.032, 5.204, 6.617], [10.206, 9.215, 8.874], [9.386, 3.284, 23.187], [1.88, 10.145, 22.568], [4.858, 1.561, 21.555], [7.144, 0.825, 16.937], [7.063, 7.083, 16.877], [5.259, 3.535, 20.004], [3.322, 8.545, 23.016], [2.839, 8.146, 20.851], [10.144, 4.863, 21.245], [10.02, 7.411, 18.129], [9.964, 8.629, 24.831], [5.86, 3.534, 21.93], [1.91, 1.55, 24.493], [3.091, 1.509, 22.83], [6.087, 2.676, 16.584], [4.869, 5.475, 21.846], [5.148, 6.8, 17.137], [4.139, 3.327, 22.983], [8.697, 1.366, 22.982], [7.294, 10.241, 18.713], [5.73, 6.488, 19.377], [6.821, 4.701, 23.727], [5.9, 10.241, 21.84], [7.79, 3.44, 18.251], [9.776, 6.979, 22.946], [7.223, 7.692, 24.758], [5.948, 6.565, 23.806], [3.441, 6.343, 18.272], [9.891, 10.12, 22.692], [1.515, 3.501, 22.693], [1.991, 8.597, 24.647], [7.325, 2.061, 21.685], [9.604, 5.115, 10.623], [0.637, 6.871, 24.406], [1.734, 6.761, 22.708], [2.354, 1.753, 20.926], [4.115, 5.172, 19.843], [10.003, 2.02, 21.245], [1.903, 4.976, 24.716], [4.046, 1.685, 19.587], [8.173, 3.631, 15.732], [0.848, 6.113, 19.023], [8.643, 3.094, 20.101], [10.432, 3.157, 18.951], [8.73, 5.189, 22.948], [6.989, 9.723, 12.78], [1.22, 3.401, 20.557], [5.762, 4.722, 16.934], [7.401, 6.937, 20.29], [3.034, 5.122, 23.007], [0.522, 3.333, 24.387], [2.822, 3.519, 19.155], [8.393, 8.488, 23.353], [9.906, 1.368, 24.675], [3.038, 8.507, 18.873], [7.587, 4.612, 21.13], [5.309, 2.058, 14.931], [7.39, 10.282, 23.351], [0.662, 6.544, 20.924], [9.927, 5.159, 24.728], [1.277, 8.522, 17.941], [5.407, 8.337, 22.569], [7.477, 6.87, 22.336], [7.273, 8.986, 20.561], [3.952, 6.712, 24.068], [4.318, 10.469, 23.254], [8.505, 1.113, 19.298], [5.6, 0.186, 19.744], [7.867, 5.23, 17.128], [2.953, 0.029, 18.974], [2.404, 5.15, 20.995], [0.698, 10.218, 24.281], [8.785, 9.08, 17.929], [1.897, 5.959, 12.081], [4.581, 7.15, 15.237], [7.528, 9.036, 15.049], [1.288, 4.455, 14.18], [3.197, 0.303, 16.134], [0.865, 1.856, 13.488], [0.412, 10.314, 20.24], [8.51, 6.06, 18.893], [4.592, 2.014, 17.654], [9.679, 6.114, 16.557], [4.551, 1.829, 12.729], [1.71, 4.634, 16.811], [4.634, 8.693, 17.645], [9.77, 7.812, 20.278], [9.4, 1.943, 16.999], [0.846, 1.852, 15.877], [8.531, 4.698, 13.632]]}, "structure_after_r2SCAN": {"cell_angstrom": [10.5, 10.5, 30.0], "elements": "O O Si Si Si O O O Si O O Si O O Si O Si O Si Si O O O O O Si O Si O O O O Si O Si Si O O Si O O O O Si O O O O O O Si O O Si O O O O O O Si O Si O Si Si O O O Si Si O O O O O O O Hf O O Hf O Hf O Hf Hf O Hf O Hf Hf O O Hf O O O Hf O O O O O O Hf O O Hf O O Hf O O Hf O Hf O Hf O Hf Hf Hf O Hf O Hf O O O Hf O O O O O O O O O Hf O O Hf O O O Ra O Ra La Ra O O O La Ra O O La O La", "tags": "111000111001100110111010000111100000001000100111101011110011111010111000221111211121221112211211222122211221112111112111122122111212121122111112111111111111111111", "positions_angstrom": [[5.817, 8.34, 10.202], [10.218, 1.168, 8.814], [1.206, 7.062, 11.041], [5.177, 0.056, 6.907], [10.236, 8.836, 7.293], [8.065, 0.122, 8.606], [6.958, 3.911, 12.166], [3.342, 9.06, 9.24], [7.945, 0.262, 12.248], [1.141, 4.42, 7.687], [4.697, 5.555, 5.727], [2.263, 4.646, 12.921], [2.426, 3.225, 12.176], [2.021, 5.082, 5.322], [1.091, 3.98, 6.12], [1.697, 0.55, 10.502], [4.927, 6.083, 13.886], [6.965, 6.523, 6.87], [9.377, 10.471, 9.487], [4.861, 4.574, 9.534], [1.343, 6.487, 9.517], [5.476, 10.496, 8.47], [8.209, 6.947, 9.232], [4.266, 1.364, 6.508], [8.49, 2.088, 6.878], [3.159, 6.142, 5.852], [2.283, 10.496, 5.537], [4.878, 9.535, 9.656], [1.938, 8.497, 11.327], [8.295, 2.956, 9.979], [5.34, 5.82, 10.429], [9.384, 10.019, 6.497], [2.674, 8.983, 6.05], [4.204, 9.258, 6.628], [2.622, 1.268, 6.52], [8.585, 3.684, 6.534], [8.774, 4.814, 7.714], [2.877, 6.382, 7.44], [1.18, 1.543, 9.304], [6.706, 0.15, 6.301], [2.934, 7.616, 5.169], [1.292, 8.655, 6.882], [6.868, 1.369, 11.532], [8.154, 0.487, 7.028], [1.854, 2.555, 5.942], [9.16, 10.582, 11.067], [3.238, 4.59, 9.316], [2.549, 0.561, 13.28], [5.48, 3.18, 10.186], [9.471, 7.399, 7.1], [6.965, 2.899, 10.95], [7.084, 4.106, 5.943], [7.585, 6.706, 11.622], [9.736, 3.499, 10.576], [9.737, 3.186, 12.138], [5.236, 7.159, 12.64], [10.009, 3.853, 5.688], [5.543, 4.683, 8.09], [3.851, 4.95, 13.377], [10.109, 7.419, 11.249], [8.876, 6.561, 10.639], [6.408, 5.656, 14.461], [2.664, 9.736, 10.596], [2.164, 1.002, 8.08], [6.004, 7.066, 11.225], [2.068, 5.464, 8.503], [0.702, 3.003, 9.938], [4.201, 10.306, 11.006], [8.673, 0.81, 13.6], [8.352, 6.4, 7.733], [6.032, 5.204, 6.617], [10.206, 9.215, 8.874], [8.443, 2.883, 22.805], [0.938, 9.744, 22.186], [3.877, 1.143, 21.177], [6.131, 0.385, 16.634], [6.308, 6.938, 17.096], [4.382, 3.107, 19.611], [2.38, 8.144, 22.634], [1.766, 7.716, 20.476], [9.269, 4.546, 20.854], [9.125, 7.194, 17.666], [9.022, 8.228, 24.449], [4.941, 3.105, 21.553], [0.968, 1.149, 24.111], [2.149, 1.108, 22.448], [5.198, 2.316, 16.576], [3.924, 5.056, 21.5], [4.389, 6.479, 17.016], [3.197, 2.926, 22.6], [7.755, 0.965, 22.6], [6.424, 9.831, 18.354], [4.855, 5.998, 19.125], [5.879, 4.3, 23.345], [4.977, 9.852, 21.449], [6.9, 2.972, 17.64], [8.834, 6.578, 22.563], [6.281, 7.291, 24.376], [5.005, 6.164, 23.424], [2.606, 5.891, 17.922], [8.948, 9.719, 22.309], [0.573, 3.1, 22.311], [1.049, 8.196, 24.264], [6.33, 1.608, 21.362], [9.568, 5.116, 10.502], [-0.305, 6.47, 24.024], [0.792, 6.359, 22.326], [1.379, 1.349, 20.566], [3.201, 4.736, 19.514], [9.032, 1.702, 20.835], [0.961, 4.575, 24.334], [3.047, 1.21, 19.233], [8.148, 3.526, 15.438], [0.091, 6.053, 18.616], [7.745, 2.717, 19.575], [9.533, 2.813, 18.551], [7.788, 4.787, 22.565], [7.12, 9.453, 12.455], [0.266, 3.02, 20.218], [5.021, 4.451, 16.598], [6.64, 6.465, 19.833], [2.092, 4.72, 22.625], [-0.42, 2.932, 24.005], [1.908, 3.114, 18.861], [7.451, 8.087, 22.971], [8.964, 0.967, 24.292], [1.957, 7.984, 18.486], [6.694, 4.175, 20.73], [4.831, 1.972, 14.727], [6.448, 9.881, 22.968], [-0.251, 6.247, 20.536], [8.984, 4.758, 24.346], [0.37, 8.255, 17.29], [4.465, 7.935, 22.187], [6.544, 6.47, 21.907], [6.304, 8.538, 20.142], [3.01, 6.311, 23.686], [3.376, 10.068, 22.872], [7.541, 0.774, 18.938], [4.724, -0.134, 19.354], [7.088, 4.926, 16.636], [2.027, -0.445, 18.662], [1.453, 4.777, 20.615], [-0.244, 9.817, 23.898], [8.123, 8.976, 17.487], [1.797, 5.965, 12.037], [4.207, 6.99, 15.028], [6.768, 8.582, 14.849], [1.139, 4.439, 14.054], [2.518, -0.325, 15.801], [0.594, 1.712, 13.344], [-0.534, 9.995, 19.828], [7.809, 5.438, 18.45], [3.532, 1.63, 17.29], [8.737, 6.178, 15.954], [4.262, 1.836, 12.595], [0.76, 4.175, 16.658], [3.64, 8.289, 17.448], [8.727, 7.4, 19.842], [8.622, 1.437, 16.374], [0.238, 1.537, 15.627], [8.515, 4.718, 13.584]]}, "run_times": ["melt and quench of 2 cells with the learned potential PET-MAD, 64 runs (162 atoms): 2,928 to 5,736 s each on 4 vCPUs (AMD EPYC, Intel Xeon).", "r²SCAN relaxation, 128 runs (162 atoms): 255 to 2,929 s each on 16 vCPUs (AMD EPYC, Intel Xeon).", "HSE06 single point, 4 runs (162 atoms): 498 to 577 s each on 16 vCPUs (AMD EPYC)."]}